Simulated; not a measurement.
{"formula": "Pb2Ti3O8", "space_group": "C2/m", "property": "point defect", "of": {"defect": "interstitial Ti"}, "method": {"name": "HSE06 supercell at one k-point, with the atoms held where r²SCAN+rVV10 left them after a search in PBEsol, and corrected for its size", "program": "VASP 6.6.1, with our DFT code for the band gap and the permittivities, and pydefect 0.10.1 for the correction", "known_error": "This sort of defect wasn't checked systematically, but donors' levels deeper than 0.1 eV were 0.3 eV from measured ones on average, and anion vacancies' 0.5 eV."}, "notes": ["Charges from +4 to +2 were calculated, in a supercell of 65 atoms whose images lie 9.7 Å apart. There, at one mean-value k-point, away from Γ, VASP relaxed seven defect structures with PBEsol, and then, with r²SCAN+rVV10, the best at each charge that the defect held. A relaxation stops, often at its first step in the second functional, once it is predicted to gain under 4 meV more in the first or 8 meV in the second, and that gain is counted. One that runs out of steps may have up to 50 meV left. The size correction (after Kumagai and Oba) uses a static permittivity of 27 to 83 by axis.", "Where Ti has a partly filled d or f shell, its levels are less sure, since its structures and spins come from semilocal functionals, and a hybrid too can misplace such a shell.", "Each charge's spin was chosen at a k-point that splits degenerate levels, and in PBEsol unless another came close there, so a higher one may be the true one. Only its likeliest places were calculated, so a lower one may have been missed. Only the nearest neighbours are listed, so longer bonds may be left out.", "In such a compound of Pb and Ti, HSE06's gap may be too wide as well as too narrow, and the levels' depths err with it.", "The remaining notes are on the crystal's structure and ground state.", "The gap in r²SCAN+rVV10 is typically 20 to 30% too narrow, by our tests."], "caution": "Some of these results are doubtful; see the notes after them.", "values": {"host_band_gap_eV": 2.81, "stable_charges": null, "transition_levels": [{"charges": "+4/+3", "above_valence_band_eV": 1.92, "below_conduction_band_eV": 0.89}, {"charges": "+3/+2", "above_valence_band_eV": null, "below_conduction_band_eV": null}, {"charges": "+2/+1", "above_valence_band_eV": null, "below_conduction_band_eV": null}, {"charges": "+1/0", "above_valence_band_eV": null, "below_conduction_band_eV": null}]}, "structure": {"cell": {"a": 12.214, "b": 5.999, "c": 5.133, "beta": 109.71}, "sites": [["Pb", "4i", 0.2933, 0, 0.8368], ["Ti", "2a", 0, 0, 0], ["Ti", "4h", 0, 0.2591, 0.5], ["O", "4i", 0.0874, 0, 0.3974], ["O", "4i", 0.4022, 0, 0.5365], ["O", "8j", 0.0905, 0.2273, 0.8908]], "relaxed_in": "r²SCAN+rVV10", "starting_structure": "a calculated one, made by putting other elements into a structure from the Materials Project or the Crystallography Open Database and relaxing it with the learned potential PET-OMat"}, "ground_state": {"method": "r²SCAN+rVV10", "program": "our DFT code", "energy_above_hull_meV_per_atom": 39, "magnetic_order": "none"}, "notes_on_the_results": {"notes": ["VASP then ran HSE06 on three of the defect's structures and on the perfect cell, with the atoms held. Those are the states that were stable in r²SCAN or might become so, with any other spin that lay lowest in PBEsol but that neither of the two could hold, and the hybrid hasn't tested any other charge. The valence-band top is the perfect cell's highest level, moved by r²SCAN's step from its k-point to the true top, and the gap of 2.8 eV is HSE06's by our DFT code. These values leave out spin–orbit coupling, which narrows the ground state's gap by 0.06 eV.", "As the Fermi level rises through the gap, the defect's charge seems to go from +4 to +3, then +2, then +1, then 0. (+4/+3) lies 1.92 eV above the valence-band top and 0.89 eV below the conduction-band bottom. (+3/+2) isn't settled: at a charge of +2, a further electron may well be held like the one before it, but this method can't show by how much. (+2/+1) isn't settled: at a charge of +2, a further electron may well be held like the one before it, but this method can't show by how much. (+1/0) isn't settled: at a charge of +1, a further electron may well be held like the one before it, but this method can't show by how much. It isn't known whether the defect can turn negative.", "Counting from the valence-band top, the study from r²SCAN+rVV10's energies, in the same gap, has (+4/+3) at 1.94 eV; (+3/+2) not settled; (+2/+1) not settled; (+1/0) not settled. Not all of that study's levels are settled.", "At a charge of +4, it has 6 O at 1.96 to 2.04 Å. At a charge of +3, with one unpaired electron and 79% of the atoms' spin on one Ti, it has 6 O at 2.00 to 2.04 Å.", "These further numbers aren't settled. By HSE06's own states, at +4, +3 and +2, (+3/+2) lies 0.25 eV inside the conduction band. The energy of so spread an electron depends on the cell. At its one k-point, the perfect crystal's lowest empty level lies 0.05 eV above the conduction-band bottom, and the electron gains up to 0.15 eV by exchange with itself."]}, "run_times": {"this_property": ["Our DFT code, r²SCAN single point, 2 runs (13 atoms): 8 s (60 k-points) and 14 s (240 k-points) on 4 vCPUs (Intel Xeon 6975P-C).", "Our DFT code, r²SCAN single point with band energies, 3 runs (13 atoms): from 10 s (60 k-points, bands at 10 k-points) to 32 s (60 k-points, bands at 116 k-points) on 4 vCPUs, summing to 56 s.", "Our DFT code, HSE06 single point (13 atoms, 60 k-points): 39 s on 16 vCPUs (AMD EPYC).", "Our DFT code, r²SCAN DFPT Γ-point phonons, permittivity and Born charges with their ground state (13 atoms, 84 k-points, further k-points of its own for the field's response): 1.9 min on 4 vCPUs (Intel Xeon Platinum 8488C).", "pydefect, finite-size charge corrections, 13 runs: 2 to 3 s each on 4 vCPUs (AMD EPYC), summing to 27 s.", "Its runs, timed or not, include those on the perfect crystal, and the semilocal search for the defect's structures."]}}